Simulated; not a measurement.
{"formula": "GeSb4Te7", "space_group": "P-3m1", "property": "core-level shift in X-ray photoemission", "of": {"line": "Sb 3d", "reference": "antimony, in space group 166"}, "method": {"name": "r²SCAN without spin–orbit coupling, with a core electron taken out of one atom in a supercell of 108 atoms, and the valence electrons relaxed (ΔSCF). Our own script subtracts the reference crystal's result", "program": "VASP 6.6.1, with our DFT code and pydefect 0.10.1 for a charged supercell's images", "known_error": "In our tests on 31 lines of mostly covalent crystals with a gap and no oxygen or halogen, it missed the measured shifts by 0.3 eV on average, usually too high, and by about 0.9 in diamond, AlN and ZnS, while in ionic oxides most shifts were about 1 eV too high."}, "notes": ["The hole leaves the supercell charged. The screening part includes a correction of +0.02 eV for its periodic images, with the electrons' permittivity of 28.5 to 48.5 that our DFT code gives in r²SCAN.", "Counted from the valence band's top, as the known error's measurements of such crystals are too, a shift tells as much of that top as of the atom's charge. Counted from the Fermi level, as most spectra are, the line would lie higher by up to that top's real distance from the conduction band. The top is r²SCAN's, whose error differs between kinds of state, so a small shift between two crystals with unlike tops may be the functional's.", "If the valence band's top is mainly of the p states of Te, spin–orbit coupling would raise it, and the shift with it, by tenths of an eV.", "The sites of Sb are numbered as the structure lists them, and a value without a site is the mean over its atoms.", "A positive shift is a higher binding energy than the reference's. The initial-state part is from the level's depth in the ground state, and the screening part is positive where the hole is screened less well than in the reference. Satellites, vibrations and surfaces are left out.", "The level's depth is from the crystal's own cell, and the screening part from two runs of the supercell with the same settings, with the hole and without. There the hole's atom is a species of its own, and the others may have softer PAW files.", "The reference was calculated at its measured structure.", "The remaining notes are on the crystal's structure and ground state.", "Without spin–orbit coupling, a narrow gap in r²SCAN+rVV10 of a compound of Sb, Te, Hg or Tl can be too wide as well as too narrow.", "With spin–orbit coupling a gap in r²SCAN+rVV10 is usually too narrow, so it needn't be nearer the real one than the gap without."], "structure": {"cell": {"a": 4.27, "c": 24.055}, "sites": [["Ge", "1a", 0, 0, 0], ["Sb", "2d", "1/3", "2/3", 0.1528], ["Sb", "2d", "1/3", "2/3", 0.4176], ["Te", "1b", 0, 0, 0.5], ["Te", "2c", 0, 0, 0.2234], ["Te", "2d", "1/3", "2/3", 0.6533], ["Te", "2d", "1/3", "2/3", 0.9304]], "relaxed_in": "r²SCAN+rVV10", "starting_structure": "a calculated one from the Materials Project"}, "values": {"binding_energy_from_the_valence_band_top_eV": 528.77, "binding_energy_shift_eV": 0.57, "initial_state_part_eV": 0.36, "screening_part_eV": 0.21, "binding_energy_from_the_valence_band_top_by_site_eV": {"Sb1": 528.76, "Sb2": 528.77}, "binding_energy_shift_by_site_eV": {"Sb1": 0.56, "Sb2": 0.57}, "initial_state_part_by_site_eV": {"Sb1": 0.36, "Sb2": 0.36}, "screening_part_by_site_eV": {"Sb1": 0.2, "Sb2": 0.22}, "counted_from": "the valence band's top", "reference_counted_from": "the Fermi level"}, "ground_state": {"method": "r²SCAN+rVV10", "program": "our DFT code", "energy_above_hull_meV_per_atom": 2, "magnetic_order": "none"}, "run_times": {"this_property": ["Our DFT code, r²SCAN DFPT permittivity and Born charges with their ground state (12 atoms, 144 k-points, 441-point k-mesh for the density and further k-points of its own for the field's response): 2.0 min on 16 vCPUs (AMD EPYC).", "pydefect, image-charge correction: 2 s on 4 vCPUs (AMD EPYC).", "Its runs, timed or not, include those on its reference."]}}